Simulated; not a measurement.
{"fragment": "SiH2Cl", "formula": "SiH2Cl", "covered_by": "Si*, 12 in the cell, or 8.9 a nm²", "face": "Mo₃Si(110)", "about": "Part of a network of reactions for the thermal atomic layer deposition of Mo3Si on itself. The slab was cut from the crystal at rev-vdW-DF2's lattice (a = 4.891 Å), and is 6.7 Å thick, with its lowest 44% of atoms held and Si outermost. In rev-vdW-DF2 it had the lowest surface energy of 15 endings of 5 low-index faces that aren't polar, each in its smallest cell, at chemical potentials midway between those of the film's equilibria with its two neighbouring solids. In rev-vdW-DF2's tests of this slab with Cl, CO and an adatom, a finer k-mesh than the energies' moved an energy of adsorption by up to 0.008 eV (0.5%), a wider cell (where the site was the same) by 0.005 eV (0.3%), and more held layers by 0.05 eV (3.1%), where the percentages are of those energies' mean size.", "method": "Plane-wave PAW DFT in our DFT code. rev-vdW-DF2 made the structures and vibrations, from starts that learned potentials proposed, and r²SCAN+rVV10, optB88-vdW and RPBE are single points on those structures. optB88-vdW is close kin to rev-vdW-DF2, so their agreement shows little. RPBE has no dispersion, so it binds large fragments too weakly, to the slab and to each other. A star marks what is adsorbed. Energies are electronic, with no zero-point energy unless they say so. PET-MAD ran with D3 dispersion. The slab is Mo48Si24, with its lowest 32 atoms held, in a cell of 1.35 nm² by 25 Å, with a dipole correction. Its k-mesh is 2×2 shifted for structures and 3×3 shifted for energies, which are extrapolated from a Gaussian smearing of 0.2 eV. Each energy had a search for lower electronic states. rev-vdW-DF2's also tested for a magnet, and the other methods have spin only where it found one. In a bond or a structure the slab's atoms are marked (s) and the layer's (l), and z is from the slab's highest atom under the layer alone. Atoms count as bonded within 1.22 times the sum of their covalent radii plus 0.1 Å, and hollows of different stacking aren't told apart. Wavenumbers are with the slab held still, so by the reduced mass the stretch of a bond to one of its atoms is too low, by up to about half where that atom is much the lighter. The layer is held still too, so the stretch of a heavy atom's bond to one of its light atoms can be several times too low. The layer serves as the surface. Its atoms stay near their places in the lowest arrangement found in which all touch the slab, and none of the slab's moves by over about 1.8 Å. Each energy is taken against that layer alone. Whatever the equation names is added to the whole layer. Whether such a layer would form, or last at a process's temperature, isn't tested here.", "the_layer_alone_in_rev-vdW-DF2": {"copies_by_their_bonds": {"Si to 3 Mo and 2 Si": 6, "Si to 2 Mo and 2 Si": 4, "Si to 3 Mo and 1 Si": 2}, "contacts_of_bonding_length_between_copies": {"Si–Si": 9}}, "known_errors": ["Against 9 binding energies of H, O and small molecules on Ru, Rh and Ir, derived from measurements, the mean absolute error was 0.33 eV (29% of the mean size) in rev-vdW-DF2, 0.49 (43%) in r²SCAN+rVV10, 0.33 (29%) in optB88-vdW and 0.29 (25%) in RPBE. In rev-vdW-DF2, all of them were too strong. RPBE's error is mostly that of NH₃ and two alkanes, which it binds too weakly or not at all. In rev-vdW-DF2, 7 differences between them of over 0.2 eV (0.61 on average) were 25% off, and 100% had the right sign. So rev-vdW-DF2 missed our pass mark (0.2 eV and 25%, with differences under 50% off and 85% right in sign). Trends between faces are barely tested. No measured case had a halogen, a precursor or a large ligand, or was on Mo or a compound.", "That check is of clean faces. Among spectators only two values were checked, water's binding among O on Ru and CO's barrier to burning among O on Rh (with 0.44 of a layer, against the measured 0.5), and the mean absolute error was 0.18 eV (20% of the mean size) in rev-vdW-DF2, 0.33 (37%) in r²SCAN+rVV10, 0.18 (21%) in optB88-vdW and 0.27 (30%) in RPBE. These are too few for a pass.", "A lower arrangement may exist. A fragment that is no step's reactant has seldom had such a start.", "Of 161 random states and tops on covered faces, a search twice as long from another seed found one lower by over 0.1 eV for 29 (18%), by 1.12 eV at most, and only a higher one for 25. It found one for 1 of the 2 that had none.", "In 14 random cases with no spin in the narrower cells, VASP's r²SCAN+rVV10 gave the saddles' heights over their two ends within 0.008 eV of this program's on average (1.0% of their mean size), and 0.04 eV at worst."], "search": "The learned potential PET-MAD relaxed 40 starts, and then 16 changes to the lowest. Another learned potential relaxed the lowest again, with more starts. DFT relaxed 5 of the proposed structures.", "reaction": "SiH4(g) + HCl(g) → SiH2Cl* + 1.5 H2(g)", "its_energy_eV": {"covered": {"rev-vdW-DF2": -1.68, "r²SCAN+rVV10": -1.71, "optB88-vdW": -1.6, "RPBE": -0.81, "range": "0.90 eV, 62% of their mean size (0.11 eV without RPBE)", "signs": "agree"}, "clean": {"rev-vdW-DF2": -1.98, "r²SCAN+rVV10": -2.02, "optB88-vdW": -1.93, "RPBE": -1.35}}, "rise_from_the_clean_face_eV": {"rev-vdW-DF2": 0.3, "r²SCAN+rVV10": 0.31, "optB88-vdW": 0.33, "RPBE": 0.55, "range": "0.25 eV, 67% of their mean size (0.03 eV without RPBE)", "signs": "agree"}, "in_rev-vdW-DF2": {"bonded": "Si to 2 Mo and 2 Si; H to 1 Mo", "bonded_on_the_clean_face": "Si to 2 Mo and 2 Si; H to 1 Mo", "bonds_to_the_slab_Å": {"Si1–Mo(s)": [2.51, 2.8], "Si1–Si(s)": [2.68, 2.82], "H3–Mo(s)": [1.83]}, "own_bonds_Å": {"Si1–H2": 1.5, "Si1–H3": 1.71, "Si1–Cl4": 2.12}, "bader_charge_e": -0.33, "bader_charges_e": {"Si1": 1.54, "H2": -0.62, "H3": -0.51, "Cl4": -0.74}, "work_function_eV": {"the_layer_alone": 4.97, "with_it": 5.11}, "wavenumbers_cm-1": "68 87 149 205 272 458 567 645 787 1127 1494 2075", "structure_Å": "Si1 0.00 0.00 1.62; H2 -1.17 -0.22 2.53; H3 -0.53 1.61 1.34; Cl4 1.47 0.43 3.09; Mo(s) 0.45 -1.15 -0.56; Mo(s) -0.41 1.81 -0.48; Si(s) -2.00 -0.29 -0.14; Si(s) 2.03 0.91 -0.11"}, "run_times": ["a search for a fragment's layers with the learned potential PET-MAD (104 atoms): 2,033 s on 16 vCPUs (AMD EPYC).", "anneals by molecular dynamics, and relaxations with a learned potential, and not DFT (84 atoms): 94 s on one shared H100.", "relaxations with a learned potential, and not DFT, 2 runs (84 to 88 atoms): 1 to 4 s each on one shared H100.", "rev-vdW-DF2 relaxation of a slab in our DFT code, 10 runs (84 to 88 atoms): 54 to 296 s each on 16 vCPUs (AMD EPYC, Intel Xeon).", "rev-vdW-DF2 single point on a slab in our DFT code, with a search for lower electronic states, 5 runs (84 to 88 atoms): 22 to 824 s each on 16 vCPUs (AMD EPYC, Intel Xeon).", "a search for a fragment's poses with the learned potential PET-MAD (88 atoms): 157 s on 16 vCPUs (AMD EPYC).", "r²SCAN+rVV10 single point on a slab in our DFT code, with a search for lower electronic states, 2 runs (84 to 88 atoms): 233 to 251 s each on 16 vCPUs (Intel Xeon).", "optB88-vdW single point on a slab in our DFT code, with a search for lower electronic states, 2 runs (84 to 88 atoms): 61 to 70 s each on 16 vCPUs (AMD EPYC, Intel Xeon).", "RPBE single point on a slab in our DFT code, with a search for lower electronic states, 2 runs (84 to 88 atoms): 50 to 61 s each on 16 vCPUs (AMD EPYC, Intel Xeon).", "rev-vdW-DF2 force constants of an adsorbate by finite differences in our DFT code (88 atoms): 633 s on 16 vCPUs (Intel Xeon)."]}